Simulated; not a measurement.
{"formula": "Pt5AuZn4", "space_group": "P4/mmm", "property": "electric field gradients and quadrupole couplings", "method": {"name": "r²SCAN", "program": "dft", "known_error": "These runs use's own PAW data, which differ from the ground state's."}, "notes": ["The gradients are for atoms at rest. Vzz is the tensor's principal value of largest size. A coupling is the size of eQVzz/h, for the isotope's tabulated quadrupole moment Q (Stone, IAEA, INDC(NDS)-0833, 2021). A site's number counts its element's sites in the structure's order.", "Spin–orbit coupling is left out, which can move the gradients at and beside Pt and Au. In our tests it moved some heavy elements' by next to nothing, and Bi's in Bi₂Se₃ by over half."], "values": {"sites": {"Pt1": {"Vzz_1e21_V_per_m2": 18.5, "asymmetry": 0.0}, "Pt2": {"Vzz_1e21_V_per_m2": 17.4, "asymmetry": 0.0}, "Pt3": {"Vzz_1e21_V_per_m2": 8.79, "asymmetry": 0.0}, "Au": {"Vzz_1e21_V_per_m2": -2.02, "asymmetry": 0.0, "Vzz_axis": "along c", "isotope": "197Au", "quadrupole_coupling_size_MHz": 26.8, "highest_NQR_line_MHz": 13.4}, "Zn1": {"Vzz_1e21_V_per_m2": -2.22, "asymmetry": 0.0, "isotope": "67Zn", "quadrupole_coupling_size_MHz": 6.56, "highest_NQR_line_MHz": 1.97}, "Zn2": {"Vzz_1e21_V_per_m2": -1.98, "asymmetry": 0.0, "isotope": "67Zn", "quadrupole_coupling_size_MHz": 5.83, "highest_NQR_line_MHz": 1.75}}}, "structure": {"cell": {"a": 2.868, "c": 17.735}, "sites": [["Pt", "1a", 0, 0, 0], ["Pt", "2g", 0, 0, 0.1938], ["Pt", "2g", 0, 0, 0.3849], ["Au", "1d", 0.5, 0.5, 0.5], ["Zn", "2h", 0.5, 0.5, 0.0972], ["Zn", "2h", 0.5, 0.5, 0.2916]], "relaxed_in": "r²SCAN", "starting_structure": "a calculated one from the Alexandria database"}, "ground_state": {"method": "r²SCAN", "program": "dft", "energy_above_hull_meV_per_atom": 12, "magnetic_order": "none"}, "notes_on_the_results": {"notes": ["By Löwdin's projections in the DFT code, Au's d orbitals hold 9.73 electrons, and dxy + dx²−y² − (dxz + dyz)/2 − dz² is +0.02, with z along the axis of Vzz. These counts move charge from anions to cations, so they compare only between sites with like neighbours, and to about 0.03 electron. A positive imbalance makes Vzz more positive, but uneven p orbitals, which aren't counted, often outweigh it.", "The gradient at Pt1, Pt2 and Pt3 is what is left of large parts that cancel.", "The gradient at Au is less sure than the known error says. Those of linear gold(I) were 11 to 38% too small, and those of square-planar gold(III) up to 1.9 mm/s off, most of all where the measured one is near zero.", "At Pt1, Pt2, Pt3, Zn1 and Zn2, a coarser mesh of k-points may change the gradient by up to a quarter, or by 0.04 × 10²¹ V/m² where it is small.", "We haven't compared a gradient at Pt1, Pt2 and Pt3 with measurement, so the known error doesn't cover it."]}, "run_times": {"this_property": ["r²SCAN single point with electric field gradients (10 atoms, 2,646 k-points): 72 s on 4 vCPUs (Intel Xeon).", "r²SCAN single point with electric field gradients on a coarser k-mesh as a check (10 atoms, 1,296 k-points): 29 s on 4 vCPUs (Intel Xeon).", "r²SCAN single point (10 atoms, 576 k-points): 55 s on 4 vCPUs (Intel Xeon).", "Together these used 10 vCPU-minutes."]}}